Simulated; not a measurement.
{"material": "amorphous Ga₈₃Zn₉Sn₈ oxide", "family": "amorphous oxide semiconductors", "design": {"base": "Ga", "second": "Zn", "second_percent": 9, "third": "Sn", "third_percent": 8, "fourth": null, "fourth_percent": 0}, "nominal_atomic_percent": {"Ga": 33.27, "O": 59.92, "Sn": 3.21, "Zn": 3.61}, "method": "The learned potential PET-MAD-S 1.6 cooled 6 melts of about 102 atoms (starting temperature 2700 to 3100 K) at 60 to 68 K/ps, with its pressure corrected to DFT's, to 45% of their starting temperature, and then to 300 K in a few ps. r²SCAN+rVV10 then relaxed each glass's atoms and volume at 0 K. Springs kept the hot anions from pairing. So fast a quench leaves more disorder than a real glass has, and the composition may really crystallise or unmix. VASP then calculated the cells in r²SCAN+rVV10 at one k-point, without spin. A cell counts as relaxed if no force is over 0.15 eV/Å. A learned potential proposes how the ions follow a strain or a field, and directions in which it slides are pinned. That can leave one cell's modulus a fifth too high. The moduli are Voigt's averages, an upper bound. Neighbours are counted within 1.32 times the cation's usual distance to its three nearest anions, and their means are over the cations. The mean bond length averages each kind of bond's median. The formation energy is from the elements' crystals and molecules, whose runs had their own cutoff and k-meshes, with no correction. The electrons' responses are plain r²SCAN's. The spectrum is of independent electrons on a finer mesh, with the empty bands raised by HSE06's shift. Tauc's line is fitted where α is 30,000 to 200,000 per cm, and no gap is given where it ends well below the cells' lowest transitions. The index is at 633 nm, from ε∞ in a finite field, with that spectrum's dispersion.", "check_against_measurements": {"summary": "Against measurements on dense films and bulk glasses of oxides and oxynitrides, this method's mean error, and its root-mean-square error in a change, were: density 1% low and 5% (45 cases); Young's modulus 18% low and 21% (29 cases); index 1% high and 3% (34 cases); dielectric constant κ 3% low and 37% (76 cases); Tauc gap 13% low and 23% (31 cases, and 1 with no value). Over amorphous materials of all sorts, they were 1% high and 2% for 50 bond lengths, and 1% high and 13% for 53 coordination numbers. No formation energy or thermal conductivity was compared.", "properties": {"density": {"bar": "met", "least_change_taken_as_resolved": "12%"}, "Young's modulus": {"bar": "missed, with an error in a change of 21% (23% among films), against a bar of 11% and 64% for predicting no change", "least_change_taken_as_resolved": "26%"}, "refractive index": {"bar": "missed, with an error in a change of 4.1% among films, against a bar of 3.5% and 19% for predicting no change", "least_change_taken_as_resolved": "7%"}, "dielectric constant κ": {"bar": "missed, with an error in a change of 37% (45% among films), against a bar of 15% and 90% for predicting no change", "least_change_taken_as_resolved": "57%"}, "mean bond length": {"bar": "missed, with an error in a change of 2.7% among films, against a bar of 2% and 22% for predicting no change", "least_change_taken_as_resolved": "4%"}, "mean coordination number": {"bar": "missed, with an error in a change of 13% (15% among films), against a bar of 10% and 69% for predicting no change", "least_change_taken_as_resolved": "17%"}}}, "density_g_per_cm3": {"mean": 5.39, "standard_error": 0.067, "cells": 6}, "youngs_modulus_gpa": {"mean": 115.989, "standard_error": 1.815, "cells": 6}, "refractive_index": {"mean": 1.9, "standard_error": 0.007, "cells": 4}, "static_dielectric_constant": {"mean": 10.997, "standard_error": 0.134, "cells": 4}, "mean_coordination": {"mean": 4.724, "standard_error": 0.063, "cells": 6}, "mean_bond_length_angstrom": {"mean": 1.919, "standard_error": 0.004, "cells": 6}, "formation_energy_ev_per_atom": {"mean": -1.945, "standard_error": 0.005, "cells": 6}, "reuss_lower_bound_on_youngs_modulus_gpa": 107.341, "neighbours": {"Ga": {"O": {"number": 4.657, "median_distance_angstrom": 1.896}}, "O": {"Ga": {"number": 2.582, "median_distance_angstrom": 1.896}, "Sn": {"number": 0.318, "median_distance_angstrom": 2.059}, "Zn": {"number": 0.258, "median_distance_angstrom": 1.979}}, "Sn": {"O": {"number": 5.85, "median_distance_angstrom": 2.059}}, "Zn": {"O": {"number": 4.318, "median_distance_angstrom": 1.979}}}, "notes_on_the_results": {"remarks": ["HSE06's highest filled and lowest empty levels at Γ, which may be a defect's, lie 3.39, 3.23, 3.05, 3.07 eV apart in the cells. It puts the six levels on each side of the gap 1.25 eV further apart, on average, than r²SCAN does.", "No Tauc gap is given, since the fitted line ends below the cells' lowest transitions.", "The cells' own indices are 1.897, 1.883, 1.915, 1.905, and those cells' mean density is 5.296 g/cm³."]}, "run_times": ["melt and quench on the learned potential PET-MAD-S 1.6 (with VASP's single points, to correct its pressure), 6 runs (102 to 103 atoms): 3,135 to 5,576 s each on 16 vCPUs (AMD EPYC, Intel Xeon).", "r²SCAN+rVV10 relaxation in VASP, 6 runs (102 to 103 atoms): 894 to 4,007 s each on 16 vCPUs (AMD EPYC, Intel Xeon).", "r²SCAN response to a field in VASP, 4 runs (102 to 103 atoms): 2,298 to 3,729 s each on 16 vCPUs (AMD EPYC).", "r²SCAN+rVV10 force constants in VASP, 4 runs (102 to 103 atoms): 1,231 to 4,932 s each on 16 vCPUs (AMD EPYC, Intel Xeon).", "r²SCAN+rVV10 elastic constants in VASP, 6 runs (102 to 103 atoms): 2,611 to 3,530 s each on 16 vCPUs (AMD EPYC, Intel Xeon).", "HSE06 levels in VASP, 4 runs (102 to 103 atoms): 391 to 473 s each on 16 vCPUs (AMD EPYC).", "r²SCAN optical spectrum in VASP, 4 runs (102 to 103 atoms): 1,314 to 2,443 s each on 16 vCPUs (AMD EPYC, Intel Xeon).", "r²SCAN response to a field in VASP (again, by damped steps, as the Born charges had missed their sum rule) (102 atoms): 3,240 s on 16 vCPUs (Intel Xeon)."]}